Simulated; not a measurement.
{"formula": "ScTiSb", "space_group": "P4/nmm", "property": "magnetic ground state among collinear orders", "method": {"name": "r²SCAN", "program": "dft", "known_error": "On metals with no moment on V to Ni or in an f shell in our tests, it told rightly whether a magnet has a net moment or is an antiferromagnet in 4 of 7, gave moments to 7 of 18 that have no magnetic order, and made weak magnets' moments several times too large. Its competing phases and elements may have used any of our builds. Put on one zero, their energies agreed within 0.13 meV per atom in nine of ten, but about one magnetic run in fifty ended in another state."}, "notes": ["The moments are spins alone, and a site's is that within a sphere whose radius is about 0.4 of its atom's shortest bond.", "The values with spin–orbit coupling rest on a further run, with no atom moved and the spins started along c. All the others leave it out.", "r²SCAN can give a metal moments that are too large, or that the real one lacks, and can choose the wrong order."], "caution": "Some of these results are doubtful; see the notes after them.", "structure": {"origin_choice": 2, "cell": {"a": 4.059, "c": 7.641}, "sites": [["Sc", "2c", 0.25, 0.25, 0.348], ["Ti", "2a", 0.75, 0.25, 0], ["Sb", "2c", 0.25, 0.25, 0.7343]], "relaxed_in": "r²SCAN", "starting_structure": "a calculated one from the Alexandria database"}, "values": {"magnetic_order": "antiferromagnetic", "kind_of_order_is_decided_in_this_method": true, "net_moment_μB_per_formula_unit": 0.0, "site_moments_μB": {"Sc": [0.08, -0.08], "Ti": [0.67, -0.67]}, "with_spin_orbit": {"sizes_of_spin_moments_μB": {"Ti": 0.67}}, "without_it_on_the_same_k_points": {"sizes_of_spin_moments_μB": {"Ti": 0.67}}, "list_of_orders": [{"order": "spins opposed in half of the Ti–Ti pairs at 2.87 Å and none at 7.60 Å", "energy_meV_per_magnetic_atom": -12.7}, {"order": "the ground state's order (spins opposed in half of the Ti–Ti pairs at 2.87 Å and all at 7.60 Å)", "energy_meV_per_magnetic_atom": -11.9}, {"order": "spins opposed in half of the Ti–Ti pairs at 2.87 Å and half at 7.60 Å", "energy_meV_per_magnetic_atom": -11.5}, {"order": "parallel spins (0.3 μB on Ti)", "energy_meV_per_magnetic_atom": 0}]}, "ground_state": {"method": "r²SCAN", "program": "dft", "energy_above_hull_meV_per_atom": 0}, "notes_on_the_results": {"notes": ["By their coarse meshes of k-points, the list's energies can be several meV off.", "Spins are opposed in half of the Ti–Ti pairs at 2.87 Å and in half at 4.06 Å. The spins form (101) layers 1.8 Å apart, two up and two down.", "This is the lowest state found from ten collinear starts. The list's distances and energies, per Ti, are from rougher runs with fewer k-points, on the structure relaxed from parallel spins. With the two compared states relaxed and with the full k-points, this state lies 16.6 meV per Ti below parallel spins. The order that is lowest in the list has no final run to set against this one, so the pattern of the opposed spins is in doubt. The list leaves out the state without moments, which lies at +1.3.", "In its magnetic order, a distortion strains the crystal by up to 0.8% and shifts atoms by up to 0.02 Å, which is averaged out in the structure that is given."]}}